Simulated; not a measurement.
{"formula": "KDyMgBr6", "space_group": "P-31c", "property": "refractive index and optical absorption", "method": {"name": "r²SCAN+rVV10 by independent particles, moved to HSE06's gap, without excitons, local fields, phonons or spin–orbit coupling", "program": "our DFT code", "known_error": "We have no test with 4f electrons held in the core, and in our tests on 54 other crystals with direct gaps over 1.2 eV, it missed the refractive index measured below the gap by 3% on average."}, "notes": ["The 4f electrons of Dy are held in the core, so every transition from or to them is missing, and the real crystal can absorb light below these onsets.", "The onsets rest on HSE06's gap, which is too narrow in such halides, and leave out excitons, which lower a real edge and so take back part of that error. In our tests on five, that gap lay from 1.5 eV under the measured edge of absorption to 0.3 above it.", "The remaining notes are on the crystal's structure and ground state.", "Dy is calculated as trivalent, with its 4f electrons held in the core, so their moment and levels are left out. Its PAW file is pslibrary's, regenerated with an added f projector that was set by agreement with VASP.", "The gap in r²SCAN+rVV10 is usually too narrow, but the 4f levels that are left out, above all Pr's and Tb's, can really lie inside a wide gap, and make the real one narrower still."], "structure": {"cell": {"a": 7.058, "c": 13.838}, "sites": [["K", "2b", 0, 0, 0], ["Dy", "2c", "1/3", "2/3", 0.25], ["Mg", "2d", "2/3", "1/3", 0.25], ["Br", "12i", 0.0119, 0.3756, 0.6363]], "relaxed_in": "r²SCAN+rVV10", "starting_structure": "a calculated one from the Alexandria database"}, "values": {"refractive_index_at_long_wavelengths": 1.76, "electronic_permittivity": 3.11, "refractive_index_at_589_nm": 1.8, "refractive_index_at_589_nm_by_polarisation": {"across c": 1.81, "along c": 1.78}, "birefringence_at_long_wavelengths": 0.019, "birefringence_at_589_nm": 0.022, "abbe_number": 33, "onset_of_direct_absorption_at_1_per_μm_eV": 5.69, "onset_above_band_gap_eV": 0.1, "onset_of_direct_absorption_at_10_per_μm_eV": 5.77, "direct_absorption_at_589_nm_per_μm": 0, "efficiency_of_an_ideal_solar_cell_0.5_μm_thick_by_direct_absorption_percent": 0.0}, "ground_state": {"method": "r²SCAN+rVV10", "program": "our DFT code", "energy_above_hull_meV_per_atom": 23, "magnetic_order_without_4f_moments": "none"}, "notes_on_the_results": {"notes": ["Every transition is moved up by 0.71 eV, which makes the least direct gap 5.61 eV, as in HSE06. The band gap in HSE06 is 5.58 eV, and without phonons nothing is absorbed between the two.", "The transition across r²SCAN+rVV10's least direct gap, at Γ, is forbidden or nearly so: its Kane energy 2|p|²/m is under 0.01 eV. The first transition at that point whose mean Kane energy is 1 eV or more lies 0.09 eV higher.", "The polarisations' onsets lie close together: their spread, from where one reaches 1 per μm to where all do, is 0.04 eV.", "Up to 13 eV, the mean ε₂, smoothed by 0.1 eV, has peaks of 3.7 at 6.2 eV, 5.1 at 8.3 eV and 5.0 at 9.5 eV."]}, "run_times": {"this_property": ["Our DFT code, HSE06 single point with band energies (18 atoms, 12 k-points, bands at 4 k-points): 2.9 min on 16 vCPUs (Intel Xeon).", "Our DFT code, r²SCAN+rVV10 single point with independent-particle optics (18 atoms, 32 k-points, 185 bands, k·p interpolation between the k-points): 2.4 min on 4 vCPUs (Intel Xeon).", "Our DFT code, r²SCAN+rVV10 single point with independent-particle optics (18 atoms, 32 k-points, 1 k-point for the optics, 66 empty bands): 90 s on 4 vCPUs (Intel Xeon).", "Together these used 62 vCPU-minutes."]}}